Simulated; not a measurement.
{"formula": "Ag2HgSiTe2Se2", "space_group": "C2", "property": "dielectric response", "method": {"name": "r²SCAN perturbation theory for the field, and r²SCAN+rVV10 finite displacements for the vibrations, at 0 K", "program": "dft", "known_error": "In our tests against measurements, in r²SCAN, electronic permittivities over 5, in transition metals' compounds, were typically 16% too high (12 crystals), and static ones under 20 in those compounds were 13% off (10, mostly measured at room temperature)."}, "notes": ["In our tests on crystals that have gaps under 1.5 eV and no Pb or Bi, the electronic permittivity was up to 40% off.", "The indices and the reflectance, at normal incidence, hold well below the gap and above the vibrations, and the polarisability is by Clausius and Mossotti's relation. A single permittivity is a mean over directions, and the single index and the reflectance follow from the mean electronic permittivity. The principal indices are listed lowest first, and the birefringence is their spread.", "Tensors have x along a and y in the plane of a and b, and a Born tensor is that of the atom at its site's listed position, with a row for each direction of the field.", "The listed frequencies are harmonic, at Γ and transverse, with each degenerate set given once. Stability away from Γ wasn't calculated.", "The static permittivity is for a cell that keeps its shape, so it leaves out any part from a piezoelectric strain.", "The values leave out spin–orbit coupling.", "The remaining notes are on the crystal's structure and ground state.", "r²SCAN+rVV10 puts Cu's and Ag's filled d levels too high, so such a compound's gap is typically 0.6 to 1.1 eV too narrow, and can close.", "With spin–orbit coupling a gap in r²SCAN+rVV10 is usually too narrow, so it needn't be nearer the real one than the gap without."], "caution": "Some of these results are doubtful; see the notes after them.", "structure": {"cell": {"a": 13.377, "b": 6.056, "c": 6.024, "beta": 115.11}, "sites": [["Ag", "4c", 0.2454, 0, 0.292], ["Hg", "2a", 0, 0.609, 0], ["Si", "2b", 0, 0.0854, 0.5], ["Te", "4c", 0.1346, 0.8299, 0.8264], ["Se", "4c", 0.1062, 0.2772, 0.3553]], "relaxed_in": "r²SCAN+rVV10", "starting_structure": "a calculated one from the Open Quantum Materials Database"}, "values": {"static_permittivity": 16.0, "electronic_permittivity": 9.89, "ionic_permittivity": 6.1, "refractive_index": 3.14, "principal_refractive_indices": [3.095, 3.159, 3.18], "birefringence": 0.085, "reflectance_below_the_gap": 0.268, "electronic_polarisability_Å3_per_formula_unit": 39.4, "static_permittivity_tensor": [[12.4, 0, 0.3], [0, 18.5, 0], [0.3, 0, 17.1]], "electronic_permittivity_tensor": [[9.58, 0, 0.01], [0, 10.1, 0], [0.01, 0, 9.98]], "born_charges_e": [{"site": "Ag", "mean": 1.13, "tensor": [[1.19, -0.04, 0.21], [-0.2, 1.09, 0.06], [-0.06, -0.1, 1.11]]}, {"site": "Hg", "mean": 2.77, "tensor": [[2.25, 0, -0.47], [0, 3.43, 0], [-0.57, 0, 2.63]]}, {"site": "Si", "mean": 2.59, "tensor": [[2.47, 0, -0.67], [0, 2.63, 0], [-0.15, 0, 2.67]]}, {"site": "Te", "mean": -1.53, "tensor": [[-1.37, -0.36, 0.05], [-0.25, -1.46, 0.58], [-0.03, 0.6, -1.77]]}, {"site": "Se", "mean": -2.27, "tensor": [[-2.18, -0.47, 0.31], [-1.04, -2.66, 0.87], [0.45, 0.81, -1.99]]}], "infrared_active_frequencies_cm-1": [20, 24, 38, 40, 56, 59, 92, 102, 107, 127, 129, 137, 145, 151, 155, 166, 179, 185, 326, 355, 413], "permittivity_that_each_adds": [1.3, 0.76, 0.52, 0.25, 0.19, 0.11, 0.95, 0.32, 0.61, 0.01, 0.03, 0.01, 0.01, 0.11, 0.11, 0.13, 0.04, 0.01, 0.21, 0.23, 0.17], "other_optical_frequencies_cm-1": [], "highest_polar_longitudinal_frequency_cm-1": 424}, "ground_state": {"method": "r²SCAN+rVV10", "program": "dft", "energy_above_hull_meV_per_atom": 67, "magnetic_order": "none"}, "notes_on_the_results": {"notes": ["The least direct gap is only 0.58 eV in r²SCAN+rVV10, whose gaps are usually too narrow, so the electronic permittivity and the figures that grow with it may be too large. In our tests r²SCAN's ε∞ was 7% above measurement in GaAs, but 29% in Cu₂O, whose band edge has d states.", "Of the 6.10 that the ions add to the mean permittivity, 1.30 comes from the vibration at 20 cm⁻¹ (kinetic energy 50% Hg, 25% Ag and 19% Te), 0.95 from that at 92 cm⁻¹ (34% Te, 31% Ag, 21% Hg and 11% Se) and 0.76 from that at 24 cm⁻¹ (42% Hg, 39% Ag and 16% Te). The polar vibrations' mean frequency, weighted by what each adds and taken over inverse squares, is 34 cm⁻¹.", "The lowest optical vibration's kinetic energy is 50% Hg, 25% Ag and 19% Te, and the highest one's 84% Si and 16% Se.", "The lowest vibration at Γ, at 20 cm⁻¹, is too near zero to tell whether the crystal would distort."]}, "run_times": {"this_property": ["r²SCAN+rVV10 finite-difference Γ-point phonons with their ground state (8 atoms, 200 k-points): 11 s on one H100 GPU.", "r²SCAN+rVV10 finite-difference Γ-point phonons with their ground state (8 atoms, 720 k-points): 8.1 min on 16 vCPUs (AMD EPYC).", "r²SCAN DFPT permittivity and Born charges with their ground state (8 atoms, 200 k-points, further k-points of its own for the field's response): 8 s on one H100 GPU.", "Together these used 2.2 vCPU-hours and 19 s of an H100."]}}